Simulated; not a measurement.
{"formula": "Sn2O3", "space_group": "R-3", "property": "surface energy and band edges", "of": {"face": "(0 0 0 1)", "termination": "Sn, with 3 O at 1.09 Å beneath it as cut"}, "method": {"name": "r²SCAN+rVV10 on a slab, with HSE06 for the band edges that are marked so", "program": "dft", "known_error": "In our tests on ten faces, ionisation energies were on average 0.4 eV off in HSE06 and 0.8 in r²SCAN, and up to 1.1 and 1.7 too low (MgO), and seven faces' affinities 0.3 and 0.4 eV off on average, and up to 0.9 and 1.2; the surface energy is untested."}, "notes": ["Layers, chains or molecules can stay where the learned potential left them, with forces under the limit, so the outer atoms' moves are unsure.", "The cut breaks no bond between nearest neighbours.", "The slab is bare and stoichiometric. A learned potential (PET-OMat) chose its cut and starting positions, from which r²SCAN+rVV10 relaxed it, with its middle held. A reconstruction may have been missed.", "The values leave out spin–orbit coupling.", "The remaining notes are on the crystal's structure and ground state.", "The gap in r²SCAN+rVV10 is typically 20 to 30% too narrow, by our tests."], "caution": "The crystal's structure or ground state is in some doubt; see the notes after the results.", "values": {"surface_energy_J_per_m2": 0.13, "cleavage_energy_meV_per_A2": 16.2, "ionisation_energy_eV": 5.29, "electron_affinity_eV": 2.64, "ionisation_energy_hse06_eV": 5.48, "electron_affinity_hse06_eV": 2.27, "gap_at_face_eV": 2.65, "tensile_surface_stress_averaged_over_directions_N_per_m": 0.1, "outer_atoms_move_out_from_slab_middle_A": {"Sn": 0.01}}, "structure": {"cell": {"a": 5.314, "c": 20.602}, "sites": [["Sn", "6c", 0, 0, 0.1072], ["Sn", "6c", 0, 0, 0.3331], ["O", "18f", 0.0009, 0.3472, 0.0541]], "relaxed_in": "r²SCAN+rVV10", "starting_structure": "a calculated one from the Open Quantum Materials Database", "slab": {"atoms": 30, "thickness_A": 20.6, "surface_cell": {"a": 5.31, "b": 5.31, "gamma": 120.0}}}, "ground_state": {"method": "r²SCAN+rVV10", "program": "dft", "energy_above_hull_meV_per_atom": 85, "magnetic_order": "none"}, "notes_on_the_results": {"notes": ["The remaining notes are on the crystal's structure and ground state.", "Only estimates put some other structures of this formula higher, so one may still be lower. They rest partly on a stored DFT result in the DFT code's r²SCAN, shifted by a fit to the scale of the DFT code's r²SCAN+rVV10, and partly on a structure that a learned potential relaxed, and DFT didn't."]}, "run_times": {"this_property": ["The learned potential PET-OMat, first guess at the structure, which DFT may not use (10 atoms): 13 s on 4 vCPUs (AMD EPYC).", "The learned potential PET-OMat, screening and relaxations of candidate slabs (at most 128 atoms, 15 faces): 4.0 min on 16 vCPUs (Intel Xeon).", "r²SCAN+rVV10 relaxation in a fixed cell (20 atoms, 16 k-points, cell with vacuum, 4 steps): 5 s on 16 vCPUs (AMD EPYC).", "r²SCAN+rVV10 single point, 2 runs: 3 s (10 atoms, 4×4×4 k-mesh) and 11 s (20 atoms, 16 k-points, cell with vacuum) on 4 vCPUs (Intel Xeon 6975P-C).", "r²SCAN+rVV10 relaxation in a fixed cell (30 atoms, 16 k-points, cell with vacuum, 2 steps): 9 s on 16 vCPUs (AMD EPYC).", "r²SCAN+rVV10 single point, 2 runs (cell with vacuum): 9 s (20 atoms, 9 k-points) and 24 s (30 atoms, 16 k-points) on 4 vCPUs (AMD EPYC).", "r²SCAN+rVV10 single point with band energies (30 atoms, 16 k-points, bands at 14 k-points, cell with vacuum): 10 s on 16 vCPUs (AMD EPYC).", "r²SCAN+rVV10 single point with band energies, 2 runs (10 atoms, bands at 1 k-point): 6 s (49 k-points) and 7 s (81 k-points) on 4 vCPUs (AMD EPYC).", "HSE06 single point with band energies (10 atoms, 81 k-points, bands at 3 k-points): 14 s on 16 vCPUs (AMD EPYC).", "HSE06 single point (20 atoms, 9 k-points, cell with vacuum): 19 s on 16 vCPUs (AMD EPYC).", "Together these used 84 vCPU-minutes."]}}